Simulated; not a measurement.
{"formula": "RbMnRu2O8", "space_group": "P-1", "property": "Mössbauer parameters", "of": {"nucleus": "99Ru"}, "method": {"name": "r²SCAN", "program": "dft", "known_error": "In our tests its isomer shifts missed 11 measured ones by 0.06 mm/s on average, of a range of 1.9."}, "notes": ["The parameters are for atoms at rest. Velocities are for the γ ray of 89.4 keV. The coupling is eQVzz, for the excited level's tabulated quadrupole moment Q of +231 mb (Stone, IAEA, INDC(NDS)-0833, 2021).", "The hyperfine field rests on the calculated magnetic order, leaves out its orbital and dipolar parts, which can be as large, and isn't given as a value. In our tests on two oxides, with parallel spins, it was 0.9 and 2.9 times the measured one.", "The isomer shift is against Ru metal, from the density at the nucleus by a straight line that is fitted to the measured shifts of 11 sites. Four of those are complex ions, which we calculated in salts of our own choice. We haven't compared this nucleus's calculated couplings with measured ones.", "The gradients are those of the magnetic state, whose order, uneven filling of the orbitals or slight distortion can give a site a gradient or an asymmetry that the structure's symmetry forbids.", "The gradient at Ru depends on how its open d shell is filled, which spin–orbit coupling, left out here, can change. In our tests on four salts of Fe with nearly degenerate d orbitals, the splittings were mostly 1.6 to 3 times too large.", "The remaining notes are on the crystal's structure and ground state.", "r²SCAN can choose the wrong magnetic order, or give one to a crystal that really has none."], "caution": "The crystal's structure or ground state is in some doubt; see the notes after the results.", "structure": {"cell": {"a": 4.953, "b": 5.041, "c": 8.169, "alpha": 82.17, "beta": 83.25, "gamma": 70.14}, "sites": [["Rb", "1a", 0, 0, 0], ["Mn", "1b", 0, 0, 0.5], ["Ru", "2i", 0.396, 0.3921, 0.297], ["O", "2i", 0.2253, 0.7706, 0.6806], ["O", "2i", 0.2291, 0.2361, 0.4733], ["O", "2i", 0.2717, 0.7579, 0.3228], ["O", "2i", 0.308, 0.3373, 0.1095]], "relaxed_in": "r²SCAN", "starting_structure": "a calculated one from the Alexandria database"}, "values": {"sites": {"Ru": {"isomer_shift_mm_per_s": 0.39, "quadrupole_coupling_mm_per_s": 0.52, "Vzz_1e21_V_per_m2": 6.77, "asymmetry": 0.58, "Vzz_axis": "towards a neighbouring O", "contact_hyperfine_field_T": null}}}, "ground_state": {"method": "r²SCAN", "program": "dft", "energy_above_hull_meV_per_atom": 147, "magnetic_order": "antiferromagnetic"}, "notes_on_the_results": {"notes": ["At Ru the calculation gives a contact hyperfine field of size 25.9 T.", "By Löwdin's projections, Ru's d orbitals hold 5.97 electrons, and dxy + dx²−y² − (dxz + dyz)/2 − dz² is +0.19, with z along the axis of Vzz. These counts move charge from anions to cations, so they compare only between sites with like neighbours, and to about 0.03 electron. A positive imbalance makes Vzz more positive, but uneven p orbitals, which aren't counted, often outweigh it.", "The remaining notes are on the crystal's structure and ground state.", "The crystal's relaxation began in space group C2/m with 12 atoms in the primitive cell, and didn't keep that symmetry.", "Without a U, the gap in r²SCAN of a compound with moments on an open d shell can be several times too narrow.", "The ground state leaves out spin–orbit coupling, which is strong on Ru, and can change or remove the moments, and with them the order and any gap."]}, "run_times": {"this_property": ["r²SCAN single point with electric field gradients (24 atoms, 108 k-points, spin-polarised): 44 s on 16 vCPUs (Intel Xeon).", "r²SCAN single point (24 atoms, 108 k-points, spin-polarised): 50 s on 16 vCPUs (Intel Xeon).", "Together these used 25 vCPU-minutes."]}}